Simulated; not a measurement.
{"formula": "Hg3SnTe2F6", "space_group": "C2/m", "property": "effective masses", "method": {"name": "r²SCAN+rVV10 without spin–orbit coupling or phonons, as the bare bands' conductivity masses, averaged over each edge's carriers at 300 K", "program": "The DFT code and BoltzTraP2 26.3.1", "known_error": "In our tests against HSE06 with spin–orbit coupling, r²SCAN's mean masses were 8% off for the electrons of 12 semiconductors and 13% off for the holes of nine, which were mostly too light."}, "notes": ["A carrier's mass is the harmonic mean over directions.", "The distance to the next band is the least at one k-point, among the states within 0.1 eV of the edge.", "Spin–orbit coupling on its heavy atoms can change the masses markedly.", "Coordinates of k are in the reciprocal axes of the conventional cell.", "The remaining notes are on the crystal's structure and ground state.", "The gap of a halide in r²SCAN+rVV10 is typically 25 to 35% too narrow, by our tests."], "structure": {"cell": {"a": 13.652, "b": 7.253, "c": 4.962, "beta": 100.2}, "sites": [["Hg", "2a", 0, 0, 0], ["Hg", "4f", 0.25, 0.25, 0.5], ["Sn", "2d", 0, 0.5, 0.5], ["Te", "4i", 0.198, 0, 0.1058], ["F", "4i", 0.3936, 0, 0.7229], ["F", "8j", 0.0739, 0.3011, 0.7232]], "relaxed_in": "r²SCAN+rVV10", "starting_structure": "a calculated one from the Alexandria database"}, "values": {"electron_mass_mₑ": 0.49, "electron_masses_by_direction_mₑ": {"along b": 0.3, "at 4° from a": 0.59, "at 4° from the normal to the ab plane": 0.93}, "electron_density_of_states_mass_mₑ": 0.75, "effective_density_of_conduction_states_at_300_K_per_cm3": 1.6e+19, "conduction_bottom_at": "near k = (0.02, 0, −0.06)", "distance_to_the_next_conduction_band_eV": 1.08, "hole_mass_mₑ": 1.6, "hole_masses_by_direction_mₑ": {"along b": 1.1, "at 31° from the normal to the ab plane": 1.8, "at 13° from [10−1]": 2.4}, "hole_density_of_states_mass_mₑ": 2.9, "effective_density_of_valence_states_at_300_K_per_cm3": 1.2e+20, "valence_top_at": "zone-boundary point k = (1, 0, 0)", "distance_to_the_next_valence_band_eV": 0.06}, "ground_state": {"method": "r²SCAN+rVV10", "program": "dft", "energy_above_hull_meV_per_atom": 0, "magnetic_order": "none"}, "run_times": {"this_property": ["r²SCAN+rVV10 single point with band energies, 5 runs (12 atoms, 48 k-points): from 14 s (bands at 320 k-points) to 25 s (bands at 289 k-points) on 16 vCPUs (Intel Xeon), summing to 96 s.", "r²SCAN+rVV10 single point with band energies, 2 runs (12 atoms, 48 k-points): 11 s (bands at 1 k-point) and 13 s (bands at 9 k-points) on 4 vCPUs (Intel Xeon).", "BoltzTraP2, band interpolation and Boltzmann transport (12 atoms, 4 bands, 586 irreducible k-points): 24 s on 4 vCPUs (AMD EPYC).", "Together these used 29 vCPU-minutes."]}}